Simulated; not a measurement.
{"formula": "SmCo3Ga2", "space_group": "P6/mmm", "property": "Bader charges", "method": {"name": "r²SCAN, with Bader's analysis of the density", "program": "our DFT code", "known_error": "In our tests on ten compounds of lanthanides with 4f in the core, our DFT code's charge on the lanthanide was 0.03 to 0.08 e higher than VASP's, and no other element's differed by more."}, "notes": ["Sites are numbered by element in the order of the structure's list, and are given only where an element's atoms differ by 0.05 e or more.", "A Bader charge is not an oxidation state: in a salt it's usually smaller, and in an alloy it also counts how the atoms share the space.", "Our own script averages the atoms' charges, and gives any maximum of the density on a bond between two like atoms of a non-metal or metalloid to those atoms.", "Electrons between the atoms, as in an electride, count as an atom's unless the density has a maximum there.", "The remaining notes are on the crystal's structure and ground state.", "Sm is calculated as trivalent, with its 4f electrons held in the core, so their moment and levels are left out. Its PAW file is pslibrary's, regenerated with an added f projector that was set by agreement with VASP.", "r²SCAN puts the magnetic metals Cr, Fe and Co too low in energy beside many of their compounds, so one that has been made can seem unstable, most of all where that element is among its competing phases.", "r²SCAN can give a metal moments that are too large, or that the real one lacks, and can choose the wrong order."], "structure": {"cell": {"a": 8.85, "c": 4.004}, "sites": [["Sm", "1a", 0, 0, 0], ["Sm", "2d", "1/3", "2/3", 0.5], ["Co", "3f", 0.5, 0, 0], ["Co", "6l", 0.184, 0.368, 0], ["Ga", "6k", 0.307, 0, 0.5]], "relaxed_in": "r²SCAN", "starting_structure": "a calculated one from the Materials Project"}, "values": {"mean_charges_e": {"Sm": 1.47, "Co": -0.39, "Ga": -0.15}, "charges_of_unlike_sites_e": {"Sm1": 1.38, "Sm2": 1.51, "Co1": -0.22, "Co2": -0.48}, "mean_basin_volumes_Å3": {"Sm": 17.7, "Co": 14.1, "Ga": 15.3}}, "ground_state": {"method": "r²SCAN", "program": "our DFT code", "energy_above_hull_meV_per_atom": 113, "magnetic_order_without_4f_moments": "antiferromagnetic"}, "notes_on_the_results": {"notes": ["The remaining notes are on the crystal's structure and ground state.", "Another structure of this formula, one built by analogy with a form of CeCo₃Ga₂, in space group P-62m, lies 20 meV per atom below the crystal."]}, "run_times": {"this_property": ["Our DFT code, r²SCAN single point with Bader charges (36 atoms, 324 k-points, spin-polarised): 2.4 min on 16 vCPUs (AMD EPYC)."]}}